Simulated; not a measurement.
{"step": "Si• + H₂O → Si–OH + H", "site": "a dangling bond on Si, backed by one Ge, one O and one Si", "place": "0.4 Å into the Si₀.₅Ge₀.₅ from interface 4, the lower (001) face of Si₀.₅Ge₀.₅ under SiO₂", "stack": "HfO₂/SiO₂ on Si₀.₅Ge₀.₅(001)", "series": ["a molecule that passivates one dangling bond and frees an H atom (at H114, a dangling bond on Si, backed by one Ge, one O and one Si) in a stack of HfO₂/SiO₂ on Si₀.₅Ge₀.₅(001), by the molecule", "the step X• + H₂O → X–OH + H (X is the site's own atom), at the dangling bonds in a stack of HfO₂/SiO₂ on Si₀.₅Ge₀.₅(001)", "X• + H₂O → X–OH + H (X is the site's own atom), at the dangling bond that H114 leaves in a stack of HfO₂/SiO₂ on Si(001), and in stacks of the same bonding, by the channel's share of Ge"], "model": "The clean cell has 289 atoms and is 10.9 × 10.9 Å in the plane. It repeats 16 Å of Si₀.₅Ge₀.₅, 6 Å of amorphous SiO₂, 10 Å of amorphous HfO₂ and 6 Å of amorphous SiO₂, with no vacuum. The cell is a periodic stack of 16 Å of Si₀.₅Ge₀.₅(001), at Si's r²SCAN lattice in the plane, and 10 Å of amorphous HfO₂, of about 9.5 g/cm³, with 6 Å of amorphous SiO₂ between them on each side. The alloy is ordered, and its outermost plane on each face is all Si. The channel's two faces have 24 Si–O and 4 Si–H bonds, and 2 Si–Si between their own atoms. The film has just enough oxygen to close every shell. The learned potentials NEP89 and PET-MAD melted the film and cooled it over about 160 ps, with restraints that kept the faces' chosen bonds, the layers and a small dipole, and kept it from crystallising. It was chosen from several such quenches for a clean gap and a weak field in the channel, in r²SCAN, as HfO₂/SiO₂ on Si(001), whose elements were then changed. r²SCAN made and undid 12 defects in it, to let it settle, and relaxed its atoms and its period. A real interface has many local structures, and this is only one model.", "method": "Plane-wave PAW DFT in our DFT code, with waves that fade out about a cutoff of 510 eV and end at 561, the one k-point (¼, ¼, ¼) and 0.01 eV of Gaussian smearing. A model of springs sketched routes for this step, with its possible partners and the sides from which they meet. PET-MAD and another learned potential followed those, and proposed 8 routes. The meta-GGA r²SCAN took a single point at each one's top, and relaxed the ends of the lowest 5, with all atoms free in a fixed lattice. It ran a climbing-image nudged elastic band of five inner images on 3 of them, and the one with about the lowest top is given, with a preference for the named bonds and for low ends. The screened hybrid HSE06 then relaxed that route's ends and band again. The values in the double range-separated hybrid HISS and the long-range corrected hybrid LC-ωPBE are single points on HSE06's structures. The values in r²SCAN+rVV10 and the GGA RPBE are single points on r²SCAN's structures. The periodic images of each stage's fitted dipole are removed by this study's own model of layered dielectrics. Every functional's start, top and end were solved with a search for lower electronic states. This is one step at one site of one model, and another mechanism can be lower. The energies have no vibrations, tunnelling or temperature.", "known_errors": "Against 10 measured activation energies of H₂'s reaction with dangling bonds and of the H's loss, with zero-point terms, HSE06 was 0.35 eV off on average (16% of their size). That missed our marks, but beat predicting no change between like cases. The others' mean misses were: HISS 0.36 eV (17%), r²SCAN 0.39 eV (18%). At the Si and Ge of a channel, its barriers counted from H₂ in the gas were on average 0.33 eV too low (21%), and its energies to free an H atom 0.48 eV too high (18%). Some of the measured barriers count from H₂ dissolved in the oxide, which could move that first error by 0.1 eV (6%) either way. Those are all in Si, SiGe, SiC or SiO₂, and no other material's, passivant's or step's energy was checked. In 162 cases drawn at random, a wider search from another seed found a top over 0.1 eV lower in r²SCAN for 11, by up to 1.05 eV (65% of its barrier). In 124 cases, VASP's r²SCAN barrier on the same structures differed by 0.01 eV on average (0.9%). A site alone was relaxed once from the clean stack's structure, with no search for lower forms. ", "notes": ["In HSE06 the molecule starts bonded to Hf266, 1.17 eV under the separated parts, so the barrier from the start includes freeing it from there.", "In HSE06 and r²SCAN the H that is given off ends bonded to Si1, and not as a free atom.", "In r²SCAN the path passes a well of at least 0.49 eV, so it is more than one step, and only one of its tops was climbed."], "conventions": "The reaction energy is the end's less the start's. Each is this route's own local minimum, with the reactants or the products side by side, and their lowest form can lie well under it. Atoms keep their numbers in the clean stack, but for added ones and the site's own H, which follow those, and z runs across the layers. Each near atom is given in one periodic image, so a bond may cross the cell's edge. An IAO charge is an atom's charge in our DFT code's intrinsic atomic orbitals.", "bonds_in_HSE06": {"broken": ["Si1–Si10", "Hf266–O290", "O290–H292"], "formed": ["Si1–H292", "Si4–O290"]}, "barrier_eV": {"HSE06": 1.44, "HISS": 1.6, "LC-ωPBE": 1.6, "r²SCAN": 1.38, "r²SCAN+rVV10": 1.39, "RPBE": 1.22}, "reverse_barrier_eV": {"HSE06": 1.61, "HISS": 1.79, "LC-ωPBE": 1.87, "r²SCAN": 1.62, "r²SCAN+rVV10": 1.59, "RPBE": 1.33}, "reaction_energy_eV": {"HSE06": -0.16, "HISS": -0.19, "LC-ωPBE": -0.27, "r²SCAN": -0.23, "r²SCAN+rVV10": -0.2, "RPBE": -0.11}, "eV over the neutral dangling bond alone and H₂O in the gas": {"start": {"HSE06": -1.17, "HISS": -1.3, "LC-ωPBE": -1.21, "r²SCAN": -1.38, "r²SCAN+rVV10": -1.59, "RPBE": -0.72}, "top": {"HSE06": 0.27, "HISS": 0.3, "LC-ωPBE": 0.39, "r²SCAN": 0.01, "r²SCAN+rVV10": -0.21, "RPBE": 0.5}, "end": {"HSE06": -1.33, "HISS": -1.49, "LC-ωPBE": -1.48, "r²SCAN": -1.61, "r²SCAN+rVV10": -1.8, "RPBE": -0.83}}, "agreement_of_the_functionals": {"spread_of_the_barrier": "0.38 eV, or 26% of HSE06's barrier", "all_give_the_reaction_energy_one_sign": true}, "paths": {"HSE06": {"distance_along_it_angstrom": [0.0, 3.53, 5.91, 8.73, 11.89, 13.69, 15.76], "uncorrected_energy_eV": [0.0, 1.19, 1.12, 1.46, 1.32, 0.72, -0.17], "lengths_angstrom": {"Si1–Si10": [2.39, 2.38, 2.38, 2.38, 2.4, 2.48, 2.99], "Si1–H292": [6.08, 5.01, 4.94, 4.91, 2.58, 1.6, 1.48], "Si4–O290": [3.95, 1.9, 1.88, 1.76, 1.63, 1.62, 1.63], "Hf266–O290": [2.26, 4.31, 4.87, 3.95, 4.59, 4.58, 4.71], "O290–H292": [0.97, 0.97, 0.98, 1.21, 2.92, 2.54, 3.34]}}, "r²SCAN": {"distance_along_it_angstrom": [0.0, 4.42, 7.61, 9.9, 12.55, 14.76, 17.41], "uncorrected_energy_eV": [0.0, 1.2, 1.4, 1.3, -0.19, 0.31, -0.24], "lengths_angstrom": {"Si1–Si10": [2.39, 2.39, 2.39, 2.4, 2.88, 2.44, 2.95], "Si1–H292": [6.08, 4.63, 4.9, 3.35, 1.49, 2.87, 1.48], "Si4–O290": [3.94, 1.84, 1.77, 1.64, 1.63, 1.64, 1.64], "Hf266–O290": [2.25, 5.01, 3.96, 4.65, 4.73, 4.63, 4.73], "O290–H292": [0.97, 1.02, 1.2, 2.52, 3.13, 2.49, 3.32]}}}, "hydrogen's_vibrations_in_r²SCAN": {"moving_atoms_with_all_others_held": ["H292"], "harmonic_modes_per_cm": {"start": [474, 1139, 3545], "top": ["521i", 590, 1031], "end": [637, 838, 2141]}, "zero_point_energy_to_add_eV": {"barrier": {"H": -0.219, "D": -0.155}, "reverse_barrier": {"H": -0.124, "D": -0.088}, "reaction_energy": {"H": -0.096, "D": -0.068}}}, "rates": {"about": "Estimates as (kT/h) exp(−barrier/kT), with any zero-point term above, and with no entropy or tunnelling. They are for atoms that already lie as at that end, so the supply of a reactant isn't in them. A barrier under 0.15 eV has none, nor has a path with no top between its ends, or an end that is held or that lies over a dip. The isotope ratio is from the harmonic partition functions of the modes above. An error of 0.1 eV is a factor of 18 at 125 °C, and of 6 at 400 °C.", "forward at 125 °C": {"log10_per_second": {"HSE06": -2.5, "HISS": -4.6, "LC-ωPBE": -4.6, "r²SCAN": -1.8, "r²SCAN+rVV10": -1.9, "RPBE": 0.2}, "spread_in_decades": 4.8, "rate_over_that_with_D_for_every_moving_H": 6.6}, "forward at 400 °C": {"log10_per_second": {"HSE06": 4.0, "HISS": 2.8, "LC-ωPBE": 2.8, "r²SCAN": 4.5, "r²SCAN+rVV10": 4.4, "RPBE": 5.7}, "spread_in_decades": 2.9, "rate_over_that_with_D_for_every_moving_H": 3.1}, "reverse at 125 °C": {"log10_per_second": {"HSE06": -5.9, "HISS": -8.2, "LC-ωPBE": -9.2, "r²SCAN": -6.0, "r²SCAN+rVV10": -5.6, "RPBE": -2.3}, "spread_in_decades": 6.9, "rate_over_that_with_D_for_every_moving_H": 2.9}, "reverse at 400 °C": {"log10_per_second": {"HSE06": 2.0, "HISS": 0.7, "LC-ωPBE": 0.1, "r²SCAN": 1.9, "r²SCAN+rVV10": 2.2, "RPBE": 4.1}, "spread_in_decades": 4.0, "rate_over_that_with_D_for_every_moving_H": 2.0}}, "electrons_in_HSE06": {"gap of Si₀.₅Ge₀.₅, eV": 0.74, "start": {"iao_charges": {"O290": -0.7, "H291": 0.42, "H292": 0.42, "Si4": 0.51}, "hirshfeld_spins": {"Si4": 0.54}, "localised orbitals over the valence edge of Si₀.₅Ge₀.₅": [{"eV": -0.86, "spin": "up", "filling": 1.0, "largest_shares": {"Si4": 0.23, "Ge15": 0.06, "Si10": 0.05, "H291": 0.05}}, {"eV": 0.73, "spin": "down", "filling": 0.0, "largest_shares": {"Si4": 0.39, "Si10": 0.08, "H291": 0.08, "Ge15": 0.06}}]}, "top": {"iao_charges": {"O290": -0.7, "H291": 0.42, "H292": 0.13, "Si4": 1.0}, "hirshfeld_spins": {"H292": 0.3, "Hf266": 0.29, "O290": 0.12, "Si4": 0.06}, "localised orbitals over the valence edge of Si₀.₅Ge₀.₅": [{"eV": -0.23, "spin": "up", "filling": 1.0, "largest_shares": {"H292": 0.44, "Hf266": 0.13, "O290": 0.1}}]}, "end": {"iao_charges": {"O290": -0.83, "H291": 0.4, "H292": -0.14, "Si4": 1.12}, "hirshfeld_spins": {"Si10": 0.44, "Si1": 0.08}, "localised orbitals over the valence edge of Si₀.₅Ge₀.₅": [{"eV": 0.84, "spin": "down", "filling": 0.0, "largest_shares": {"Si10": 0.33}}]}}, "ends_in_HSE06": {"start": [{"atom": "O290", "bonds_angstrom": {"H291": 0.965, "H292": 0.969, "Hf266": 2.257}, "bond_angles_degrees": [109.5, 121.1, 126.7]}, {"atom": "H291", "bonds_angstrom": {"O290": 0.965}}, {"atom": "H292", "bonds_angstrom": {"O290": 0.969}}, {"atom": "Si4", "bonds_angstrom": {"O110": 1.636, "Si10": 2.336, "Ge15": 2.376}, "bond_angles_degrees": [103.1, 103.9, 113.0]}], "end": [{"atom": "O290", "bonds_angstrom": {"H291": 0.963, "Si4": 1.632}, "bond_angles_degrees": [117.9]}, {"atom": "H291", "bonds_angstrom": {"O290": 0.963}}, {"atom": "H292", "bonds_angstrom": {"Si1": 1.481}}, {"atom": "Si4", "bonds_angstrom": {"O110": 1.624, "O290": 1.632, "Si10": 2.326, "Ge15": 2.371}, "bond_angles_degrees": [103.7, 105.3, 106.5, 107.4, 114.5, 118.0]}]}, "near_atoms_in_HSE06_angstrom": {"start": {"H292": [1.16, 0.54, -1.26], "O290": [0.3, 0.16, -1.05], "H291": [0.18, 0.16, -0.09], "O155": [-1.76, -1.55, -0.59], "Hf266": [-0.99, -1.12, -2.39], "Si4": [-0.04, -0.12, 2.88], "O110": [-1.17, -1.23, 2.49], "O152": [1.08, 3.29, 0.07], "O187": [-2.01, 0.7, -2.79], "O192": [1.51, -1.63, -2.81], "O199": [3.1, 1.78, -0.89], "O267": [-0.9, 2.85, -2.58], "O145": [-0.36, -3.14, -2.46], "O134": [2.38, 0.76, -3.08], "Si185": [2.69, 2.98, 0.11], "O115": [3.01, 2.52, 1.61], "O232": [-3.22, 2.53, -1.15], "Si3": [-2.12, -2.51, 2.88], "Si166": [2.68, -0.76, -3.58], "Si10": [-1.25, 1.44, 4.13], "Ge15": [1.54, -1.33, 4.17], "O219": [-0.64, -0.62, -4.48], "Si211": [3.33, 1.97, -2.52], "O111": [-3.26, 2.96, 1.45], "Si243": [-3.17, 3.68, 0.0], "Si1": [-2.47, 3.08, 2.9], "O109": [-1.21, 4.08, 2.65], "O210": [2.72, 3.42, -2.81], "O118": [-5.2, 0.02, 1.19], "Si5": [3.42, 3.15, 3.07], "Ge19": [-2.53, -0.04, 5.52], "Si8": [5.4, -0.29, 2.78], "Ge9": [-3.99, 4.14, 4.31]}, "top, those over 0.1 Å from the start": {"H292": [0.0, 0.0, 0.0], "O290": [0.27, 0.38, 1.12], "H291": [0.62, 1.28, 1.0], "Si4": [-0.12, -0.14, 2.75], "O192": [1.47, -1.57, -2.69], "Ge15": [1.51, -1.29, 4.07]}, "end, those over 0.1 Å from the start": {"H292": [-2.43, 1.55, 2.26], "O290": [0.66, 0.46, 1.59], "H291": [1.38, 1.09, 1.65], "O155": [-1.74, -1.46, -0.64], "Hf266": [-1.09, -1.12, -2.49], "Si4": [0.06, -0.16, 2.98], "O110": [-1.08, -1.23, 2.55], "O152": [1.08, 3.34, -0.03], "O187": [-1.94, 0.77, -2.76], "O192": [1.36, -1.49, -2.7], "O199": [3.16, 1.85, -0.94], "O134": [2.33, 0.86, -3.17], "O232": [-3.24, 2.65, -1.2], "Si166": [2.57, -0.68, -3.52], "Si10": [-0.99, 1.29, 4.46], "Ge15": [1.61, -1.45, 4.22], "O219": [-0.72, -0.6, -4.56], "Si211": [3.28, 2.04, -2.57], "O111": [-3.51, 3.49, 1.31], "Si243": [-3.23, 3.93, -0.19], "Si1": [-2.58, 2.99, 2.58], "O109": [-1.15, 3.78, 2.57], "O210": [2.67, 3.5, -2.86], "Ge19": [-2.47, -0.14, 5.62], "Ge9": [-3.9, 3.93, 4.29]}}, "other_routes_in_r²SCAN": ["Its top lies 0.35 eV over the given one's.", "Its top lies 0.63 eV over the given one's."], "run_times": ["r²SCAN relaxation in our DFT code (289 atoms): 192 s on 16 vCPUs (AMD EPYC).", "r²SCAN single point with a search for lower states in our DFT code, 2 runs (288 to 289 atoms): 224 to 392 s each on 32 vCPUs (AMD EPYC, Intel Xeon).", "sketches of the reaction's routes from a model of springs: 5 s on 2 vCPUs (AMD EPYC).", "searches for saddles and their ends with a learned potential, and not DFT (291 atoms): 196 s on one shared H100.", "r²SCAN single point in our DFT code, 8 runs (291 atoms): 124 to 378 s each on 32 vCPUs (AMD EPYC, AMD EPYC 9755, Intel Xeon).", "r²SCAN relaxation of a reaction's end in our DFT code, 15 runs (288 to 291 atoms): 287 to 1,393 s each on 32 vCPUs (AMD EPYC, AMD EPYC 9755, Intel Xeon).", "search of the reaction's routes with the learned potential PET-MAD (291 atoms): 854 s on 16 vCPUs (AMD EPYC).", "r²SCAN elastic band in our DFT code, 3 runs (291 atoms): 499 to 814 s each on one H100.", "r²SCAN single point with a search for lower states in our DFT code, 3 runs (291 atoms): 22 s each on one H100.", "HSE06 relaxation in our DFT code (289 atoms): 46 s on one H200.", "HSE06 single point with a search for lower states in our DFT code (289 atoms): 80 s on one H200.", "HSE06 relaxation of a reaction's end in our DFT code, 3 runs (288 to 291 atoms): 40 to 46 s each on one H100.", "HSE06 elastic band in our DFT code (291 atoms): 1,516 s on one H100.", "HSE06 single point with a search for lower states in our DFT code, 4 runs (288 to 291 atoms): 69 to 77 s each on one H100.", "HISS single point with a search for lower states in our DFT code, 4 runs (288 to 291 atoms): 85 to 90 s each on one H100.", "HISS single point with a search for lower states in our DFT code (289 atoms): 98 s on one H200.", "RPBE single point with a search for lower states in our DFT code, 3 runs (291 atoms): 18 to 19 s each on one H100.", "RPBE single point with a search for lower states in our DFT code, 2 runs (288 to 289 atoms): 175 to 256 s each on 32 vCPUs (Intel Xeon).", "r²SCAN+rVV10 single point with a search for lower states in our DFT code, 3 runs (291 atoms): 22 s each on one H100.", "r²SCAN+rVV10 single point with a search for lower states in our DFT code, 2 runs (288 to 289 atoms): 162 to 346 s each on 32 vCPUs (AMD EPYC, Intel Xeon).", "LC-ωPBE single point with a search for lower states in our DFT code, 5 runs (288 to 291 atoms): 150 to 197 s each on one H100.", "r²SCAN displacements of hydrogen in our DFT code, 3 runs (291 atoms): 385 to 755 s each on 32 vCPUs (AMD EPYC, AMD EPYC 9755)."]}